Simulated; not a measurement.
{"formula": "Gd3AlO6", "space_group": "Cmc2_1", "property": "electric field gradients and quadrupole couplings", "method": {"name": "r²SCAN", "program": "dft", "known_error": "In our tests on 74 crystals, none a known magnet or with a U, 83 quadrupole couplings lay typically 10% from the measured ones, but small ones can be far off, and in four salts with nearly degenerate d orbitals Fe's Mössbauer splittings were mostly 1.6 to 3 times too large."}, "notes": ["The gradients are for atoms at rest. Vzz is the tensor's principal value of largest size. A coupling is the size of eQVzz/h, for the isotope's tabulated quadrupole moment Q (Stone, IAEA, INDC(NDS)-0833, 2021). A site's number counts its element's sites in the structure's order.", "Spin–orbit coupling is left out, which can move the gradients at and beside Gd. In our tests it moved some heavy elements' by next to nothing, and Bi's in Bi₂Se₃ by over half.", "The gradient at Gd1 and Gd2 is less sure than the known error says: in our tests on three metals, Gd's was 0.4 to 1.6 times the measured one.", "The gradients are those of the magnetic state, whose order, uneven filling of the orbitals or slight distortion can give a site a gradient or an asymmetry that the structure's symmetry forbids. Where it makes a site's atoms differ, the largest is given. An NQR line leaves out the hyperfine field of that order, which would split it.", "The remaining notes are on the crystal's structure and ground state.", "The gap in r²SCAN is typically 20 to 30% too narrow, by our tests.", "r²SCAN can choose the wrong magnetic order, or give one to a crystal that really has none."], "caution": "The crystal's structure or ground state is in some doubt; see the notes after the results.", "values": {"sites": {"Gd1": {"Vzz_1e21_V_per_m2": -5.8, "asymmetry": 0.09, "isotope": "155Gd", "quadrupole_coupling_size_MHz": 178, "highest_NQR_line_MHz": 89.1}, "Gd2": {"Vzz_1e21_V_per_m2": -14.9, "asymmetry": 0.7, "isotope": "155Gd", "quadrupole_coupling_size_MHz": 456, "highest_NQR_line_MHz": 246}, "Al": {"Vzz_1e21_V_per_m2": -1.34, "asymmetry": 0.44, "Vzz_axis": "towards a neighbouring O", "isotope": "27Al", "quadrupole_coupling_size_MHz": 4.73, "highest_NQR_line_MHz": 1.37}, "O1": {"Vzz_1e21_V_per_m2": 3.14, "asymmetry": 0.11, "isotope": "17O", "quadrupole_coupling_size_MHz": 1.94, "highest_NQR_line_MHz": 0.581}, "O2": {"Vzz_1e21_V_per_m2": -0.53, "asymmetry": 0.16, "isotope": "17O", "quadrupole_coupling_size_MHz": 0.328, "highest_NQR_line_MHz": 0.098}, "O3": {"Vzz_1e21_V_per_m2": 1.71, "asymmetry": 0.27, "isotope": "17O", "quadrupole_coupling_size_MHz": 1.06, "highest_NQR_line_MHz": 0.313}, "O4": {"Vzz_1e21_V_per_m2": -1.33, "asymmetry": 0.54, "isotope": "17O", "quadrupole_coupling_size_MHz": 0.821, "highest_NQR_line_MHz": 0.234}}}, "structure": {"cell": {"a": 8.952, "b": 11.218, "c": 5.43}, "sites": [["Gd", "4a", 0, 0.1042, 0], ["Gd", "8b", 0.1923, 0.3938, 0.0431], ["Al", "4a", 0, 0.3062, 0.58], ["O", "4a", 0, 0.2861, 0.2573], ["O", "4a", 0, 0.454, 0.7], ["O", "8b", 0.1518, 0.2394, 0.7399], ["O", "8b", 0.16, 0.0142, 0.2737]], "relaxed_in": "r²SCAN", "starting_structure": "a calculated one from the Open Quantum Materials Database"}, "ground_state": {"method": "r²SCAN", "program": "dft", "energy_above_hull_meV_per_atom": 12, "magnetic_order": "antiferromagnetic", "kind_of_order_is_decided_in_this_method": false}, "notes_on_the_results": {"notes": ["By Löwdin's projections, Al's p orbital along the axis of Vzz holds 0.46 electrons, and the two across it 0.42 each on average. These counts move charge from anions to cations, so they compare only between sites with like neighbours, and to about 0.03 electron. So small an imbalance says little about the gradient.", "The remaining notes are on the crystal's structure and ground state.", "The magnetic order is undecided, since the lowest states are too close to rank with confidence.", "The gap depends on the order: in r²SCAN and on the same k-points, another state, with a net moment of 7.0 μB per formula unit, has a gap that is 0.08 eV narrower."]}, "run_times": {"this_property": ["r²SCAN single point with electric field gradients (20 atoms, 180 k-points, spin-polarised): 66 s on 16 vCPUs (Intel Xeon).", "r²SCAN single point (20 atoms, 180 k-points, spin-polarised): 2.2 min on 16 vCPUs (Intel Xeon).", "Together these used 53 vCPU-minutes."]}}